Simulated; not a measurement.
{"formula": "ErCu2Ge2", "space_group": "I4/mmm", "property": "orbital make-up of the electronic states", "method": {"name": "r²SCAN, with Löwdin's projections of the states", "program": "our DFT code", "known_error": "In our tests on 61 crystals, our DFT code and VASP agreed within 0.05 eV on a centre and 1 point on a share nine times in ten, but another choice of orbitals often changes a share by 10 to 60% of itself, and typically moves a centre by 0.1 eV, or by 0.3 for an early metal's d and 0.7 for a metal's p."}, "notes": ["Our DFT code projects the states on free atoms' orbitals, made orthogonal by Löwdin's method, and our own script averages over energy, so counts and shares are approximate.", "A shell's centre is the mean energy of the middle 80% of its filled states, over all its element's atoms, and its marks are the means around their 10% and 90% points. Its count includes its share of the bonds, so a formally empty shell has one too.", "Energies are from the Fermi level, and states are counted down to −12 eV, or −17 for Er 5d, Ge 4s and Ge 4p. A shell may have gaps between its marks, so its centre is a mean and needn't be a level. Weight in a distant band can pull a mark far out, and the centre too.", "Densities of states are of both spins, and are converged to about 5%, except beside narrow peaks and in dips. Those at the Fermi level are averaged over about 0.1 eV, so beside a steep edge they take in its tail.", "The rest of the states lies in shells that aren't named, such as most elements' outer s, or in no orbital, as between the atoms. Most metals' empty p shells aren't projected on, so their neighbours' counts and shares take in part of that weight.", "The d shell of Er is wide enough to take in part of the neighbours' states, so its weight in the filled states and at the Fermi level can be too high.", "The remaining notes are on the crystal's structure and ground state.", "Er is calculated as trivalent, with its 4f electrons held in the core, so their moment and levels are left out. Its PAW file is pslibrary's, regenerated with an added f projector that was set by agreement with VASP."], "structure": {"cell": {"a": 3.994, "c": 10.266}, "sites": [["Er", "2a", 0, 0, 0], ["Cu", "4d", 0, 0.5, 0.25], ["Ge", "4e", 0, 0, 0.3817]], "relaxed_in": "r²SCAN", "starting_structure": "a calculated one from the Materials Project"}, "values": {"filled_shells": {"Er 5d": {"electrons_per_atom": 2.2, "centre_eV": -3.08, "lower_mark_eV": -8.9, "upper_mark_eV": -0.6}, "Cu 3d": {"electrons_per_atom": 9.7, "centre_eV": -3.71, "lower_mark_eV": -4.8, "upper_mark_eV": -2.4}, "Ge 4s": {"electrons_per_atom": 1.4, "centre_eV": -9.56, "lower_mark_eV": -11.5, "upper_mark_eV": -3.7}, "Ge 4p": {"electrons_per_atom": 3.3, "centre_eV": -3.75, "lower_mark_eV": -7.0, "upper_mark_eV": -1.1}}, "states_at_the_fermi_level_per_eV_per_atom": 0.2, "mean_states_per_eV_per_atom_in_ranges_from_the_fermi_level": {"−1.5 to 0 eV": 0.36, "−0.3 to 0 eV": 0.24, "0 to 0.3 eV": 0.18, "0 to 1.5 eV": 0.27}, "shares_at_the_fermi_level_percent": {"Ge 4p": 39, "Er 5d": 35, "Cu 3d": 15, "Ge 4s": 3, "the rest": 8}, "states_at_the_fermi_level_per_eV_per_atom_of_its_element": {"Er 5d": 0.35, "Cu 3d": 0.073, "Ge 4s": 0.015, "Ge 4p": 0.19}}, "ground_state": {"method": "r²SCAN", "program": "our DFT code", "energy_above_hull_meV_per_atom": 0, "magnetic_order_without_4f_moments": "none"}, "notes_on_the_results": {"notes": ["Within 1.5 eV of the Fermi level the density of states, per eV and atom and averaged over about 0.1 eV, is highest (0.60) at −1.45 eV. Within 1.5 eV of the Fermi level it is lowest (0.16) at +0.40 eV."]}, "run_times": {"this_property": ["Our DFT code, r²SCAN single point with density of states (5 atoms, 10×10×10 k-mesh, 18×18×18 k-mesh for the density of states): 45 s on 4 vCPUs (AMD EPYC)."]}}